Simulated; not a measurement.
{"formula": "Hf5RuZn4", "space_group": "P4/mmm", "property": "Mössbauer parameters", "of": {"nucleus": "99Ru"}, "method": {"name": "r²SCAN", "program": "dft", "known_error": "In our tests its isomer shifts missed 11 measured ones by 0.06 mm/s on average, of a range of 1.9."}, "notes": ["The parameters are for atoms at rest. Velocities are for the γ ray of 89.4 keV. The coupling is eQVzz, for the excited level's tabulated quadrupole moment Q of +231 mb (Stone, IAEA, INDC(NDS)-0833, 2021).", "The isomer shift is against Ru metal, from the density at the nucleus by a straight line that is fitted to the measured shifts of 11 sites. Four of those are complex ions, which we calculated in salts of our own choice. We haven't compared this nucleus's calculated couplings with measured ones.", "Spin–orbit coupling is left out, which can move the gradients at and beside Hf. In our tests it moved some heavy elements' by next to nothing, and Bi's in Bi₂Se₃ by over half."], "values": {"sites": {"Ru": {"isomer_shift_mm_per_s": -0.02, "quadrupole_coupling_mm_per_s": -0.27, "Vzz_1e21_V_per_m2": -3.43, "asymmetry": 0, "Vzz_axis": "along c"}}}, "structure": {"cell": {"a": 3.262, "c": 16.421}, "sites": [["Hf", "1a", 0, 0, 0], ["Hf", "2g", 0, 0, 0.2007], ["Hf", "2g", 0, 0, 0.4027], ["Ru", "1d", 0.5, 0.5, 0.5], ["Zn", "2h", 0.5, 0.5, 0.1002], ["Zn", "2h", 0.5, 0.5, 0.3005]], "relaxed_in": "r²SCAN", "starting_structure": "a calculated one from the Alexandria database"}, "ground_state": {"method": "r²SCAN", "program": "dft", "energy_above_hull_meV_per_atom": 20, "magnetic_order": "none"}, "notes_on_the_results": {"notes": ["By Löwdin's projections, Ru's d orbitals hold 7.39 electrons, and dxy + dx²−y² − (dxz + dyz)/2 − dz² is 0.00, with z along the axis of Vzz. These counts move charge from anions to cations, so they compare only between sites with like neighbours, and to about 0.03 electron. A positive imbalance makes Vzz more positive, but uneven p orbitals, which aren't counted, often outweigh it."]}, "run_times": {"this_property": ["r²SCAN single point with electric field gradients, 2 runs (10 atoms): 19 s (1,176 k-points) and 31 s (2,352 k-points) on 16 vCPUs (AMD EPYC).", "r²SCAN single point (10 atoms, 484 k-points): 31 s on 4 vCPUs (AMD EPYC).", "Together these used 15 vCPU-minutes."]}}